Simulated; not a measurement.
{"formula": "Ca2GaTaO6", "space_group": "C2/m", "property": "electric field gradients and quadrupole couplings", "method": {"name": "r²SCAN", "program": "dft", "known_error": "In our tests on 74 crystals, 83 quadrupole couplings of various elements lay typically 10% from the measured ones, and within 25% four times in five, though small ones can be far off."}, "notes": ["The gradients are for atoms at rest. Vzz is the tensor's principal value of largest size. A coupling is the size of eQVzz/h, for the isotope's tabulated quadrupole moment Q (Stone, IAEA, INDC(NDS)-0833, 2021). A site's number counts its element's sites in the structure's order.", "Spin–orbit coupling is left out, which can move the gradients at and beside Ta. In our tests it moved some heavy elements' by next to nothing, and Bi's in Bi₂Se₃ by over half.", "The remaining notes are on the crystal's structure and ground state.", "In a wide-gap oxide of Ti, V, Nb, Ta, Mo or W, the gap in r²SCAN is typically 0 to 15% below the measured edge of absorption, by our tests."], "caution": "Some of these results are doubtful; see the notes after them.", "structure": {"cell": {"a": 9.424, "b": 5.478, "c": 5.473, "beta": 125.26}, "sites": [["Ca", "4i", 0.251, 0, 0.7656], ["Ga", "2a", 0, 0, 0], ["Ta", "2d", 0, 0.5, 0.5], ["O", "4i", 0.2507, 0, 0.341], ["O", "8j", 0.049, 0.2492, 0.7993]], "relaxed_in": "r²SCAN", "starting_structure": "a calculated one, made by putting other elements into a structure from the Materials Project or the Crystallography Open Database and relaxing it with the learned potential PET-OMat"}, "values": {"sites": {"Ca": {"Vzz_1e21_V_per_m2": -2.52, "asymmetry": 0.43, "isotope": "43Ca", "quadrupole_coupling_size_MHz": 2.48, "highest_NQR_line_MHz": 0.522}, "Ga": {"Vzz_1e21_V_per_m2": 0.92, "asymmetry": 0.98, "isotope": "69Ga", "quadrupole_coupling_size_MHz": 3.79, "highest_NQR_line_MHz": 2.18}, "Ta": {"Vzz_1e21_V_per_m2": 4.37, "asymmetry": 0.98, "isotope": "181Ta", "quadrupole_coupling_size_MHz": 335, "highest_NQR_line_MHz": 64.2}, "O1": {"Vzz_1e21_V_per_m2": 3.52, "asymmetry": 0.52, "isotope": "17O", "quadrupole_coupling_size_MHz": 2.18, "highest_NQR_line_MHz": 0.624}, "O2": {"Vzz_1e21_V_per_m2": 3.48, "asymmetry": 0.24, "isotope": "17O", "quadrupole_coupling_size_MHz": 2.15, "highest_NQR_line_MHz": 0.638}}}, "ground_state": {"method": "r²SCAN", "program": "dft", "energy_above_hull_meV_per_atom": 15, "magnetic_order": "none"}, "notes_on_the_results": {"notes": ["By Löwdin's projections, Ga's p orbital along the axis of Vzz holds 0.46 electrons, and the two across it 0.46 each on average. These counts move charge from anions to cations, so they compare only between sites with like neighbours, and to about 0.03 electron. In our tests an imbalance of under 0.2 electron followed the gradient poorly.", "Where the asymmetry is near 1, Vzz's sign and axis say little.", "The remaining notes are on the crystal's structure and ground state.", "The crystal lies 15 meV per atom above another structure of this formula, one from our own calculations in space group P2_1/c."]}, "run_times": {"this_property": ["r²SCAN single point with electric field gradients (10 atoms, 7×7×7 k-mesh): 13 s on 4 vCPUs (AMD EPYC).", "r²SCAN single point (10 atoms, 7×7×7 k-mesh): 19 s on 4 vCPUs (AMD EPYC).", "Together these used 2.1 vCPU-minutes."]}}